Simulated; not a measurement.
{"material": "amorphous Hf₆₆Sc₂₂Si₁₂ oxynitride with 22% N", "family": "amorphous high-κ oxides", "design": {"base": "Hf", "second": "Si", "second_percent": 12, "third": "Sc", "third_percent": 22, "fourth": null, "fourth_percent": 0, "nitrogen": 22}, "nominal_atomic_percent": {"Hf": 24.42, "N": 13.86, "O": 49.14, "Sc": 8.14, "Si": 4.44}, "method": "One cell of this glass, which learned potentials quenched from the melt and DFT then relaxed. One cell's values scatter about the glass's. Springs kept the hot anions from pairing. So fast a quench leaves more disorder than a real glass has, and the composition may really crystallise or unmix. VASP then calculated the cells in r²SCAN+rVV10 at one k-point, without spin. A cell counts as relaxed if no force is over 0.15 eV/Å. A learned potential proposes how the ions follow a strain or a field, and directions in which it slides are pinned. That can leave one cell's modulus a fifth too high. The moduli are Voigt's averages, an upper bound. Neighbours are counted within 1.32 times the cation's usual distance to its three nearest anions, and their means are over the cations. The mean bond length averages each kind of bond's median. The formation energy is from the elements' crystals and molecules, whose runs had their own cutoff and k-meshes, with no correction. The electrons' responses are plain r²SCAN's. The spectrum is of independent electrons on a finer mesh, with the empty bands raised by HSE06's shift. Tauc's line is fitted where α is 30,000 to 200,000 per cm, and no gap is given where it ends well below the cells' lowest transitions. The index is at 633 nm, from ε∞ in a finite field, with that spectrum's dispersion.", "check_against_measurements": {"summary": "Against measurements on dense films and bulk glasses of oxides and oxynitrides, this method's mean error, and its root-mean-square error in a change, were: density 1% low and 5% (45 cases); Young's modulus 18% low and 21% (29 cases); index 1% high and 3% (34 cases); dielectric constant κ 3% low and 37% (76 cases); Tauc gap 13% low and 23% (31 cases, and 1 with no value). Over amorphous materials of all sorts, they were 1% high and 2% for 50 bond lengths, and 1% high and 13% for 53 coordination numbers. No formation energy or thermal conductivity was compared.", "properties": {"density": {"bar": "met", "least_change_taken_as_resolved": "12%"}, "Young's modulus": {"bar": "missed, with an error in a change of 21% (23% among films), against a bar of 11% and 64% for predicting no change", "least_change_taken_as_resolved": "26%"}, "refractive index": {"bar": "missed, with an error in a change of 4.1% among films, against a bar of 3.5% and 19% for predicting no change", "least_change_taken_as_resolved": "7%"}, "dielectric constant κ": {"bar": "missed, with an error in a change of 37% (45% among films), against a bar of 15% and 90% for predicting no change", "least_change_taken_as_resolved": "57%"}, "Tauc gap": {"bar": "missed, with an error in a change of 23%, against a bar of 9% and 39% for predicting no change", "least_change_taken_as_resolved": "26%"}, "mean bond length": {"bar": "missed, with an error in a change of 2.7% among films, against a bar of 2% and 22% for predicting no change", "least_change_taken_as_resolved": "4%"}, "mean coordination number": {"bar": "missed, with an error in a change of 13% (15% among films), against a bar of 10% and 69% for predicting no change", "least_change_taken_as_resolved": "17%"}}}, "atoms_in_the_cell": {"Hf": 25, "N": 14, "O": 49, "Sc": 8, "Si": 4}, "density_g_per_cm3": 7.894, "youngs_modulus_gpa": 143.127, "mean_coordination": 5.838, "mean_bond_length_angstrom": 2.084, "formation_energy_ev_per_atom": -3.19, "static_dielectric_constant": 20.664, "refractive_index": 2.191, "tauc_gap_ev": 4.301, "bulk_modulus_gpa": 144.938, "shear_modulus_gpa": 53.589, "electronic_dielectric_constant": 4.611, "hse06_gap_between_levels_at_gamma_ev": 4.163, "failures": [], "structure_from_the_learned_potential": {"cubic_cell_side_angstrom": 10.766, "positions_angstrom": {"Hf": [[5.826, 7.615, 6.74], [8.763, 5.155, 6.66], [6.09, 6.768, 1.722], [4.099, 4.687, 0.277], [0.35, 7.583, 4.502], [0.599, 0.643, 7.345], [6.278, 9.191, 9.502], [6.567, 10.764, 6.358], [7.131, 1.43, 1.702], [2.635, 2.983, 8.371], [5.746, 2.134, 9.333], [7.768, 7.861, 4.236], [7.447, 5.658, 9.573], [8.965, 5.417, 2.101], [1.549, 10.052, 2.402], [3.6, 8.284, 0.877], [3.506, 10.561, 8.343], [10.676, 5.856, 9.692], [9.083, 3.036, 9.883], [8.73, 2.535, 4.229], [3.883, 1.54, 1.831], [1.482, 5.565, 6.777], [9.191, 8.661, 0.917], [3.827, 2.194, 5.289], [1.025, 3.322, 2.073]], "N": [[0.035, 7.404, 0.214], [2.216, 10.277, 6.733], [3.205, 6.44, 10.525], [1.993, 7.871, 2.299], [10.201, 6.891, 2.843], [9.186, 4.887, 0.05], [10.366, 1.562, 5.324], [7.332, 6.045, 3.233], [8.094, 9.59, 10.316], [1.957, 1.07, 9.061], [4.797, 8.062, 2.653], [6.339, 8.959, 5.119], [0.838, 9.598, 4.308], [4.328, 3.785, 9.181]], "O": [[10.206, 9.874, 7.799], [7.97, 4.065, 5.237], [6.875, 5.164, 7.588], [1.489, 6.937, 8.342], [5.601, 0.36, 2.373], [5.097, 6.17, 5.394], [1.951, 6.428, 5.003], [7.655, 9.438, 7.589], [5.307, 3.453, 5.657], [7.886, 1.489, 10.61], [3.174, 8.776, 9.45], [1.846, 2.174, 6.446], [1.244, 4.42, 8.728], [3.445, 8.69, 4.917], [7.14, 3.61, 9.561], [0.15, 4.193, 5.95], [9.175, 6.662, 8.613], [9.912, 3.789, 3.012], [3.009, 4.238, 6.662], [7.793, 6.986, 6.15], [5.977, 5.426, 0.205], [5.531, 8.232, 0.263], [7.973, 7.001, 0.821], [8.875, 1.097, 2.713], [3.252, 10.242, 1.275], [4.669, 5.356, 2.52], [7.057, 1.193, 7.985], [0.032, 10.109, 1.103], [5.107, 0.163, 9.739], [7.903, 0.754, 5.095], [10.126, 1.426, 8.978], [2.937, 0.228, 3.967], [5.002, 0.604, 5.306], [4.256, 1.657, 7.644], [7.157, 3.078, 2.857], [5.35, 2.332, 0.654], [2.889, 3.296, 1.109], [8.431, 9.173, 2.789], [6.486, 7.344, 8.716], [3.999, 6.718, 7.758], [9.376, 4.113, 8.215], [1.696, 3.077, 4.051], [4.323, 2.634, 3.414], [9.397, 8.702, 5.185], [1.66, 1.305, 1.826], [10.419, 6.62, 6.26], [1.074, 5.26, 1.496], [5.132, 9.437, 7.558], [10.678, 2.669, 0.482]], "Sc": [[8.608, 0.095, 8.842], [3.716, 6.862, 3.912], [4.936, 9.785, 3.817], [4.931, 4.781, 7.134], [5.953, 4.406, 3.94], [9.24, 8.212, 7.237], [9.494, 10.509, 4.183], [0.653, 0.955, 10.667]], "Si": [[2.354, 9.888, 5.125], [0.771, 6.871, 1.642], [0.748, 2.796, 5.342], [3.002, 7.178, 9.004]]}}, "structure_relaxed_by_dft": {"cubic_cell_side_angstrom": 10.755, "positions_angstrom": {"Hf": [[5.809, 7.613, 6.743], [8.752, 5.146, 6.654], [6.086, 6.751, 1.713], [4.1, 4.669, 0.278], [0.358, 7.574, 4.507], [0.587, 0.653, 7.333], [6.263, 9.185, 9.497], [6.547, 0.005, 6.352], [7.111, 1.433, 1.682], [2.638, 2.981, 8.367], [5.76, 2.139, 9.33], [7.749, 7.836, 4.247], [7.443, 5.665, 9.57], [8.973, 5.399, 2.081], [1.551, 10.05, 2.421], [3.595, 8.29, 0.876], [3.508, 10.567, 8.352], [10.693, 5.859, 9.695], [9.075, 3.028, 9.85], [8.713, 2.525, 4.219], [3.87, 1.54, 1.833], [1.496, 5.563, 6.769], [9.175, 8.652, 0.935], [3.806, 2.201, 5.284], [1.015, 3.312, 2.065]], "N": [[0.03, 7.41, 0.223], [2.221, 10.28, 6.74], [3.205, 6.431, 10.52], [1.996, 7.87, 2.304], [10.193, 6.889, 2.845], [9.183, 4.877, 0.03], [10.357, 1.562, 5.306], [7.339, 6.031, 3.22], [8.098, 9.569, 10.301], [1.955, 1.073, 9.064], [4.795, 8.057, 2.65], [6.331, 8.958, 5.127], [0.835, 9.604, 4.325], [4.342, 3.794, 9.165]], "O": [[10.175, 9.872, 7.74], [7.952, 4.062, 5.218], [6.872, 5.164, 7.571], [1.487, 6.943, 8.335], [5.592, 0.371, 2.376], [5.103, 6.165, 5.383], [1.962, 6.422, 5.006], [7.626, 9.419, 7.594], [5.305, 3.446, 5.653], [7.855, 1.489, 10.576], [3.19, 8.77, 9.445], [1.84, 2.172, 6.45], [1.258, 4.422, 8.727], [3.446, 8.692, 4.915], [7.143, 3.622, 9.535], [0.167, 4.192, 5.937], [9.174, 6.633, 8.594], [9.916, 3.776, 3.014], [3.013, 4.219, 6.653], [7.785, 6.98, 6.147], [5.969, 5.418, 0.195], [5.536, 8.229, 0.277], [7.969, 6.975, 0.802], [8.848, 1.085, 2.703], [3.245, 10.243, 1.265], [4.666, 5.357, 2.511], [7.057, 1.2, 7.969], [0.011, 10.087, 1.147], [5.113, 0.172, 9.744], [7.895, 0.76, 5.097], [10.125, 1.402, 8.97], [2.937, 0.24, 3.954], [4.984, 0.61, 5.308], [4.255, 1.661, 7.652], [7.157, 3.086, 2.83], [5.342, 2.355, 0.656], [2.879, 3.286, 1.11], [8.392, 9.154, 2.795], [6.469, 7.334, 8.709], [3.984, 6.713, 7.737], [9.383, 4.088, 8.185], [1.72, 3.054, 4.046], [4.331, 2.639, 3.414], [9.39, 8.672, 5.169], [1.643, 1.303, 1.826], [10.416, 6.606, 6.255], [1.052, 5.255, 1.477], [5.123, 9.435, 7.551], [10.656, 2.66, 0.482]], "Sc": [[8.589, 0.087, 8.821], [3.717, 6.844, 3.918], [4.928, 9.775, 3.811], [4.941, 4.774, 7.121], [5.949, 4.382, 3.937], [9.216, 8.194, 7.232], [9.465, 10.486, 4.181], [0.637, 0.935, 10.677]], "Si": [[2.353, 9.892, 5.132], [0.772, 6.875, 1.648], [0.754, 2.791, 5.331], [3.004, 7.171, 8.999]]}}, "run_times": ["melt and quench on the learned potential PET-MAD-S 1.6 (with VASP's single points, to correct its pressure), 6 runs (100 atoms): 5,963 to 9,784 s each on 4 vCPUs (AMD EPYC).", "r²SCAN+rVV10 relaxation in VASP, 6 runs (100 atoms): 321 to 1,356 s each on 16 vCPUs (AMD EPYC, Intel Xeon).", "r²SCAN response to a field in VASP, 4 runs (100 atoms): 1,177 to 2,748 s each on 16 vCPUs (AMD EPYC, Intel Xeon).", "r²SCAN+rVV10 force constants in VASP, 4 runs (100 atoms): 769 to 1,359 s each on 16 vCPUs (AMD EPYC).", "r²SCAN+rVV10 elastic constants in VASP, 6 runs (100 atoms): 813 to 1,698 s each on 16 vCPUs (AMD EPYC, Intel Xeon).", "HSE06 levels in VASP, 4 runs (100 atoms): 149 to 350 s each on 16 vCPUs (AMD EPYC, Intel Xeon).", "r²SCAN optical spectrum in VASP, 4 runs (100 atoms): 512 to 1,264 s each on 16 vCPUs (AMD EPYC)."]}